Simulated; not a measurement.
{"formula": "Ba2Ce2O5", "space_group": "C2/m", "property": "refractive index and optical absorption", "method": {"name": "r²SCAN+U by independent particles, moved to HSE06's gap, without excitons, local fields, phonons or spin–orbit coupling", "program": "dft", "known_error": "We have no test on magnets, and in our tests on 54 other crystals with direct gaps over 1.2 eV, it missed the refractive index measured below the gap by 3% on average."}, "notes": ["Spin–orbit coupling, which is left out, splits a partly filled f shell, and may change the gap and this spectrum markedly.", "The onsets share the error of HSE06's gap. We have no test on such magnets, and in our tests on 44 magnetic insulators of 3d metals HSE06 missed the measured gap by 0.7 eV on average.", "The remaining notes are on the crystal's structure and ground state.", "In our tests on UO₂, CeO₂ and CeF₃, the gap in r²SCAN+U was about 1 to 3 eV too narrow (against the measured gaps in Chen and Kaltsoyannis, J. Phys. Chem. C 126, 11426, 2022; Lukens et al., Chemical Science, 2023; and Itoh et al., Journal of Luminescence, 2009).", "r²SCAN+U can choose the wrong magnetic order, or give one to a crystal that really has none."], "caution": "Some of these results are doubtful; see the notes after them.", "structure": {"cell": {"a": 12.916, "b": 4.41, "c": 7.367, "beta": 124.52}, "sites": [["Ba", "4i", 0.3701, 0, 0.0149], ["Ce", "4i", 0.1097, 0, 0.4107], ["O", "2a", 0, 0, 0], ["O", "4i", 0.1207, 0, 0.7401], ["O", "4i", 0.3446, 0, 0.63]], "relaxed_in": "r²SCAN+U (U = 1 eV on Ce)", "starting_structure": "a calculated one from the Alexandria database"}, "values": {"refractive_index_at_long_wavelengths": 1.95, "electronic_permittivity": 3.82, "refractive_index_at_589_nm": 2.03, "refractive_index_at_589_nm_by_polarisation": {"at 10° from a": 1.99, "along b": 2.04, "at 45° from c": 2.07}, "birefringence_at_long_wavelengths": 0.027, "birefringence_at_589_nm": 0.076, "abbe_number": null, "onset_of_direct_absorption_at_1_per_μm_eV": 2.27, "onset_above_band_gap_eV": 0.12, "onset_of_direct_absorption_at_10_per_μm_eV": 5.73, "direct_absorption_at_589_nm_per_μm": 0, "efficiency_of_an_ideal_solar_cell_0.5_μm_thick_by_direct_absorption_percent": 14.5}, "ground_state": {"method": "r²SCAN+U", "program": "dft", "energy_above_hull_meV_per_atom": 35, "magnetic_order": "antiferromagnetic", "kind_of_order_is_decided_in_this_method": false}, "notes_on_the_results": {"notes": ["Every transition is moved up by 1.46 eV, which makes the least direct gap 2.18 eV, as in HSE06. The band gap in HSE06 is 2.14 eV, and without phonons nothing is absorbed between the two. The spectrum's run in the DFT code moved the transitions up by 1.35 eV, and our own script moved them from there to HSE06's direct gap, keeping their dipoles and finding the change in ε₁ by the Kramers–Kronig relation.", "The transition across r²SCAN+U's least direct gap is weak: its Kane energy 2|p|²/m is 0.02 eV, as a mean over polarisations. That is summed over the 2 transitions within about 0.03 eV of the lowest. No transition at that point up to 3.0 eV higher has a mean Kane energy of 1 eV.", "Some polarisation reaches 1 per μm at 2.22 eV, and at 2.81 eV all of them do, a spread of 0.59 eV. The first polarisation lies nearly perpendicular to the ab plane and the last at 5° from a, 89° apart.", "Up to 9 eV, the mean ε₂, smoothed by 0.1 eV, has a peak of 0.38 at 2.9 eV.", "The mean index rises by 0.0358 from 656 to 486 nm, for an Abbe number of 28.8, which doesn't count, since the crystal absorbs at or near those wavelengths.", "The mean indices, the absorption, its onsets and the efficiency are from n and k averaged over the three principal polarisations, whose permittivities are the eigenvalues of the complex tensor. The electronic permittivity is the mean of those eigenvalues in the static limit, and so needn't be the mean index squared.", "Sunlight (AM1.5G) offers 11.6 mA/cm² above the band gap of 2.14 eV, of which a film 500 nm thick on a mirror, with no reflection at its front, absorbs 8.6. With only the radiative loss of a perfect absorber with that gap, a film's efficiency would be 14.5%. That is as uncertain as the absorption near the edge.", "The shift exceeds the gap that it corrects, so the strength of the absorption near the edge is uncertain. Where that absorption is strong, the index is uncertain too, even at long wavelengths. In a magnet one shift for all transitions is crude, and those within an ion's own shell, which colour many such crystals, are missing. r²SCAN+U misplaces the f levels of Ce, so the transitions from or to them are unreliable.", "The remaining notes are on the crystal's structure and ground state.", "The magnetic order is undecided, since the lowest states are too close to rank with confidence.", "The gap depends on the order: in r²SCAN+U and on the same k-points, another state, with a net moment of 2.0 μB per formula unit, has a gap that is 0.09 eV narrower."]}, "run_times": {"this_property": ["HSE06 single point with band energies, 2 runs (18 atoms, 30 k-points, bands at 7 k-points, spin-polarised): 12 to 23 min each on 16 vCPUs (Intel Xeon).", "PBEsol+U single point (18 atoms, 8 k-points, spin-polarised): 72 s on 4 vCPUs (Intel Xeon).", "PBEsol+U single point (18 atoms, 8 k-points, spin-polarised): 19 s on 16 vCPUs (Intel Xeon).", "PBEsol+U search for the lowest filling of the orbitals (18 atoms, 8 k-points, spin-polarised, light settings): 88 s on 4 vCPUs (Intel Xeon).", "r²SCAN+U single point with independent-particle optics, 2 runs (18 atoms, 120 k-points, spin-polarised): 63 s (1 k-point for the optics, 94 empty bands) and 32 min (136 empty bands, k·p interpolation between the k-points) on 16 vCPUs (Intel Xeon).", "Together these used 18 vCPU-hours.", "Of these, the runs added for a hybrid functional (methods run: HSE06, PBEsol+U) used 9.5 vCPU-hours.", "Of these, the runs added for an absorption spectrum (methods run: r²SCAN+U) used 8.7 vCPU-hours.", "A calculation may also rest on runs that weren't added for it."]}}